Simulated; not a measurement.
{"formula": "Sb2S3", "space_group": "P-1", "property": "orbital make-up of the electronic states", "method": {"name": "r²SCAN+rVV10, with Löwdin's projections of the states", "program": "our DFT code", "known_error": "In our tests on 61 crystals, our DFT code and VASP agreed within 0.05 eV on a centre and 1 point on a share nine times in ten, but another choice of orbitals often changes a share by 10 to 60% of itself, and typically moves a centre by 0.1 eV, or by 0.3 for an early metal's d and 0.7 for a metal's p."}, "notes": ["Our DFT code projects the states on free atoms' orbitals, made orthogonal by Löwdin's method, and our own script averages over energy, so counts and shares are approximate.", "A shell's centre is the mean energy of the middle 80% of its filled states, over all its element's atoms, and its marks are the means around their 10% and 90% points. Its count includes its share of the bonds, so a formally empty shell has one too.", "Energies are from the valence-band top, and states are counted down to −17 eV. A shell may have gaps between its marks, so its centre is a mean and needn't be a level. Weight in a distant band can pull a mark far out, and the centre too.", "The shares of the highest filled and the lowest empty state are means over any states that are degenerate with them. Those within 0.3 eV can differ, since a flatter band nearby can outweigh that state.", "The rest of the states lies in shells that aren't named, such as most elements' outer s, or in no orbital, as between the atoms.", "These states are calculated without spin–orbit coupling, which would split Sb 5p.", "The remaining notes are on the crystal's structure and ground state.", "The gap in r²SCAN+rVV10 is typically 20 to 30% too narrow, by our tests."], "caution": "The crystal's structure or ground state is in some doubt; see the notes after the results.", "structure": {"cell": {"a": 6.211, "b": 8.804, "c": 10.501, "alpha": 100.19, "beta": 97.85, "gamma": 89.09}, "sites": [["Sb", "2i", 0.0624, 0.1378, 0.1507], ["Sb", "2i", 0.1632, 0.8184, 0.3454], ["Sb", "2i", 0.42, 0.6965, 0.6632], ["Sb", "2i", 0.3882, 0.3664, 0.8343], ["S", "2i", 0.0593, 0.0904, 0.3766], ["S", "2i", 0.0383, 0.27, 0.8752], ["S", "2i", 0.2321, 0.394, 0.2366], ["S", "2i", 0.2777, 0.4308, 0.6141], ["S", "2i", 0.3106, 0.7678, 0.8841], ["S", "2i", 0.4879, 0.892, 0.2608]], "relaxed_in": "r²SCAN+rVV10", "starting_structure": "a guess, made by putting other elements into another crystal's structure, and relaxing or resizing it with learned potentials"}, "values": {"filled_shells": {"Sb 5s": {"electrons_per_atom": 1.8, "centre_eV": -8.2, "lower_mark_eV": -13.7, "upper_mark_eV": -1.6}, "Sb 5p": {"electrons_per_atom": 2.4, "centre_eV": null, "lower_mark_eV": null, "upper_mark_eV": -1.1}, "S 3p": {"electrons_per_atom": 4.6, "centre_eV": -2.32, "lower_mark_eV": -5.8, "upper_mark_eV": -0.6}}, "shares_within_0.3_eV_of_the_valence_band_top_percent": {"S 3p": 80, "Sb 5p": 10, "Sb 5s": 9, "the rest": 2}, "shares_within_0.3_eV_of_the_conduction_band_bottom_percent": {"Sb 5p": 55, "S 3p": 26, "Sb 5s": 5, "the rest": 14}, "shares_of_the_highest_filled_state_percent": {"S 3p": 80, "Sb 5p": 10, "Sb 5s": 9, "the rest": 1}, "shares_of_the_lowest_empty_state_percent": {"Sb 5p": 55, "S 3p": 23, "Sb 5s": 6, "the rest": 16}}, "ground_state": {"method": "r²SCAN+rVV10", "program": "our DFT code", "energy_above_hull_meV_per_atom": 39, "magnetic_order": "none"}, "notes_on_the_results": {"notes": ["Part of Sb 5p lies far down, among the s bands, which pull its lower mark down to −11.9 eV, and can pull its centre too, which comes out at −3.99 eV, so neither is given as a value.", "The remaining notes are on the crystal's structure and ground state.", "The crystal lies 39 meV per atom above another structure of this formula, one from the Materials Project in space group Pnma, whose strongest bonds, judged by their lengths, form chains."]}, "run_times": {"this_property": ["Our DFT code, r²SCAN+rVV10 single point with density of states (20 atoms, 36 k-points, 378-point k-mesh for the density of states): 57 s on 16 vCPUs (AMD EPYC)."]}}